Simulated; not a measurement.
{"formula": "InGeTe3", "space_group": "P-31m", "property": "surface energy and band edges", "of": {"face": "(1 0 -1 3)", "termination": "Te, with Te at 0.78 Å, half a plane of Ge at 1.43 Å, Te at 1.55 Å, In at 1.80 Å, Te at 2.24 Å and Te at 3.02 Å beneath it as cut"}, "method": {"name": "r²SCAN+rVV10 on a slab, with HSE06 for the band edges that are marked so", "program": "dft", "known_error": "In our tests on ten faces, ionisation energies were on average 0.4 eV off in HSE06 and 0.8 in r²SCAN, and up to 1.1 and 1.7 too low (MgO), and seven faces' affinities 0.3 and 0.4 eV off on average, and up to 0.9 and 1.2; the surface energy is untested."}, "notes": ["Layers, chains or molecules can stay where the learned potential left them, with forces under the limit, so the outer atoms' moves are unsure.", "The cut isn't flat, but goes round some atoms.", "The cut breaks 2.8 In–Te (3.01 Å) bonds per nm², for the two new faces together.", "The slab is bare and stoichiometric. A learned potential (PET-OMat) chose its cut and starting positions, from which r²SCAN+rVV10 relaxed it, with its middle held. A reconstruction may have been missed.", "The remaining notes are on the crystal's structure and ground state.", "Without spin–orbit coupling, a narrow gap in r²SCAN+rVV10 of a compound of Sb, Te, Hg or Tl can be too wide as well as too narrow.", "With spin–orbit coupling a gap in r²SCAN+rVV10 is usually too narrow, so it needn't be nearer the real one than the gap without."], "structure": {"cell": {"a": 7.145, "c": 7.215}, "sites": [["In", "2c", "1/3", "2/3", 0], ["Ge", "2e", 0, 0, 0.1667], ["Te", "6k", 0.3468, 0, 0.2639]], "relaxed_in": "r²SCAN+rVV10", "starting_structure": "a calculated one, made by putting other elements into a structure from the Materials Project or the Crystallography Open Database and relaxing it with the learned potential PET-OMat", "slab": {"atoms": 80, "thickness_A": 17.9, "surface_cell": {"a": 7.15, "b": 20.23, "gamma": 79.8}}}, "values": {"surface_energy_J_per_m2": 0.25, "ionisation_energy_eV": 5.44, "electron_affinity_eV": 4.71, "ionisation_energy_hse06_eV": 5.6, "electron_affinity_hse06_eV": 4.55, "gap_at_face_eV": 0.73, "tensile_surface_stress_averaged_over_directions_N_per_m": 0.2, "outer_atoms_move_out_from_slab_middle_A": {"Te": -0.17}}, "ground_state": {"method": "r²SCAN+rVV10", "program": "dft", "energy_above_hull_meV_per_atom": 0, "magnetic_order": "none"}, "notes_on_the_results": {"notes": ["The values leave out spin–orbit coupling, which takes the crystal's gap from 0.73 to 0.49 eV, and can move both band edges."]}, "run_times": {"this_property": ["The learned potential PET-OMat, first guess at the structure, which DFT may not use (10 atoms): 10 s on 4 vCPUs (AMD EPYC).", "The learned potential PET-OMat, screening and relaxations of candidate slabs, 3 runs (at most 128 atoms): from 46 s (1 face) to 3.2 min (13 faces) on 16 vCPUs (AMD EPYC), summing to 5.2 min.", "r²SCAN+rVV10 relaxation in a fixed cell, 6 runs (cell with vacuum): from 10 s (20 atoms, 16 k-points, 2 steps) to 2.4 min (80 atoms, 8 k-points, 4 steps) on 16 vCPUs (AMD EPYC), summing to 6.4 min.", "r²SCAN+rVV10 single point, 4 runs: from 10 s (10 atoms, 80 k-points) to 23 s (20 atoms, 16 k-points, cell with vacuum) on 4 vCPUs (AMD EPYC), summing to 70 s.", "r²SCAN+rVV10 single point, 8 runs: from 13 s (10 atoms, 120 k-points) to 1.8 min (80 atoms, 8 k-points, cell with vacuum) on 16 vCPUs (AMD EPYC), summing to 5.1 min.", "r²SCAN+rVV10 single point with band energies, 3 runs (cell with vacuum): from 21 s (30 atoms, 16 k-points, bands at 7 k-points) to 4.0 min (80 atoms, 8 k-points, bands at 11 k-points) on 16 vCPUs (AMD EPYC), summing to 5.5 min.", "r²SCAN+rVV10 single point with band energies (10 atoms, 4×4×4 k-mesh, bands at 1 k-point): 10 s on 4 vCPUs (AMD EPYC).", "HSE06 single point with band energies (10 atoms, 4×4×4 k-mesh, bands at 6 k-points): 54 s on 16 vCPUs (AMD EPYC).", "HSE06 single point, 2 runs (cell with vacuum): 4.4 min (20 atoms, 9 k-points) and 76 min (30 atoms, 6 k-points) on 16 vCPUs (AMD EPYC).", "HSE06 single point (50 atoms, 3 k-points, cell with vacuum): 97 min on 32 vCPUs (AMD EPYC).", "Together these used 80 vCPU-hours.", "These runs were for 3 cuts of its faces together."]}}